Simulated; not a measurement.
{"formula": "Cm2BrCl5", "space_group": "Pm", "property": "band gap", "method": {"name": "HSE06, without phonons or spin–orbit coupling, but for the values that name the coupling", "program": "dft", "known_error": "We have no test on such magnets, and in our tests on four magnetic dioxides of actinides HSE06 missed the measured gap by 0.3 eV on average."}, "notes": ["Whether the gap is direct is judged in the zone of the magnetic cell, which is twice as large as the crystal's primitive cell and folds its bands.", "That is with the moments along c, and is only an estimate, since a magnet's band edges may be other states in the two methods.", "The remaining notes are on the crystal's structure and ground state.", "Nearly all the compounds of Cm from which the hull is built are copies of like elements' compounds, so a missing competing phase is likelier than usual.", "r²SCAN+rVV10 can choose the wrong magnetic order, or give one to a crystal that really has none."], "values": {"band_gap_eV": 5.25, "gap_type": "direct", "least_direct_gap_eV": 5.25, "band_gap_with_spin_orbit_eV": 4.94}, "structure": {"cell": {"a": 7.325, "b": 4.205, "c": 7.47, "beta": 118.48}, "sites": [["Cm", "1a", 0, 0, 0], ["Cm", "1b", 0.3371, 0.5, 0.6679], ["Br", "1a", 0.3919, 0, 0.4121], ["Cl", "1a", 0.0597, 0, 0.6338], ["Cl", "1a", 0.5797, 0, 0.942], ["Cl", "1b", 0.2744, 0.5, 0.0191], ["Cl", "1b", 0.7642, 0.5, 0.7334], ["Cl", "1b", 0.9728, 0.5, 0.2488]], "relaxed_in": "r²SCAN+rVV10", "starting_structure": "a guess, made by putting other elements into another crystal's structure, with its cell estimated from like compounds, by learned potentials and a fit to DFT's volumes"}, "ground_state": {"method": "r²SCAN+rVV10", "program": "dft", "energy_above_hull_meV_per_atom": 4, "band_gap_eV": 3.69, "band_gap_with_spin_orbit_eV": 3.38, "magnetic_order": "antiferromagnetic"}, "notes_on_the_results": {"notes": ["The gap with spin–orbit coupling is HSE06's, less the 0.31 eV that the coupling takes from the gap in r²SCAN+rVV10 on this structure."]}, "run_times": {"this_property": ["HSE06 single point with band energies (16 atoms, 16 k-points, bands at 6 k-points, spin-polarised): 9.1 min on 16 vCPUs (Intel Xeon)."]}}